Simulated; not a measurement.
{"material": "amorphous Al₃₈Zr₃₅Si₂₇ oxide", "family": "optical oxide films and glasses", "design": {"base": "Al", "second": "Zr", "second_percent": 35, "third": "Si", "third_percent": 27, "fourth": null, "fourth_percent": 0}, "nominal_atomic_percent": {"Al": 13.52, "O": 64.41, "Si": 9.61, "Zr": 12.46}, "method": "One cell of this glass, which learned potentials quenched from the melt and DFT then relaxed. One cell's values scatter about the glass's. Springs kept the hot anions from pairing. So fast a quench leaves more disorder than a real glass has, and the composition may really crystallise or unmix. VASP then calculated the cells in r²SCAN+rVV10 at one k-point, without spin. A cell counts as relaxed if no force is over 0.15 eV/Å. A learned potential proposes how the ions follow a strain or a field, and directions in which it slides are pinned. That can leave one cell's modulus a fifth too high. The moduli are Voigt's averages, an upper bound. Neighbours are counted within 1.32 times the cation's usual distance to its three nearest anions, and their means are over the cations. The mean bond length averages each kind of bond's median. The formation energy is from the elements' crystals and molecules, whose runs had their own cutoff and k-meshes, with no correction. The electrons' responses are plain r²SCAN's. The spectrum is of independent electrons on a finer mesh, with the empty bands raised by HSE06's shift. Tauc's line is fitted where α is 30,000 to 200,000 per cm, and no gap is given where it ends well below the cells' lowest transitions. The index is at 633 nm, from ε∞ in a finite field, with that spectrum's dispersion.", "check_against_measurements": {"summary": "Against measurements on dense films and bulk glasses of oxides and oxynitrides, this method's mean error, and its root-mean-square error in a change, were: density 1% low and 5% (45 cases); Young's modulus 18% low and 21% (29 cases); index 1% high and 3% (34 cases); dielectric constant κ 3% low and 37% (76 cases); Tauc gap 13% low and 23% (31 cases, and 1 with no value). Over amorphous materials of all sorts, they were 1% high and 2% for 50 bond lengths, and 1% high and 13% for 53 coordination numbers. No formation energy or thermal conductivity was compared.", "properties": {"density": {"bar": "met", "least_change_taken_as_resolved": "12%"}, "Young's modulus": {"bar": "missed, with an error in a change of 21% (23% among films), against a bar of 11% and 64% for predicting no change", "least_change_taken_as_resolved": "26%"}, "refractive index": {"bar": "missed, with an error in a change of 4.1% among films, against a bar of 3.5% and 19% for predicting no change", "least_change_taken_as_resolved": "7%"}, "dielectric constant κ": {"bar": "missed, with an error in a change of 37% (45% among films), against a bar of 15% and 90% for predicting no change", "least_change_taken_as_resolved": "57%"}, "Tauc gap": {"bar": "missed, with an error in a change of 23%, against a bar of 9% and 39% for predicting no change", "least_change_taken_as_resolved": "26%"}, "mean bond length": {"bar": "missed, with an error in a change of 2.7% among films, against a bar of 2% and 22% for predicting no change", "least_change_taken_as_resolved": "4%"}, "mean coordination number": {"bar": "missed, with an error in a change of 13% (15% among films), against a bar of 10% and 69% for predicting no change", "least_change_taken_as_resolved": "17%"}}}, "known_limit": "In the comparison with measurements, five of nine films with much La or Zr had a calculated κ of 1.6 to 1.8 times the measured one, though two of LaLuO₃ had a third too little. So a rise in κ that comes from adding either may not be real.", "atoms_in_the_cell": {"Al": 14, "O": 67, "Si": 10, "Zr": 13}, "density_g_per_cm3": 3.912, "youngs_modulus_gpa": 115.675, "mean_coordination": 5.108, "mean_bond_length_angstrom": 1.918, "formation_energy_ev_per_atom": -3.279, "bulk_modulus_gpa": 101.421, "shear_modulus_gpa": 44.154, "failures": [], "structure_from_the_learned_potential": {"cubic_cell_side_angstrom": 10.781, "positions_angstrom": {"Al": [[6.499, 6.779, 7.551], [5.113, 1.54, 0.496], [7.457, 6.825, 10.676], [8.005, 3.893, 1.549], [5.994, 6.963, 4.462], [5.759, 4.214, 6.231], [4.463, 2.727, 3.459], [4.569, 7.041, 10.036], [3.468, 5.212, 4.353], [1.501, 0.821, 10.073], [1.324, 2.983, 3.747], [1.203, 4.943, 6.272], [1.053, 4.591, 1.17], [7.829, 1.161, 0.444]], "O": [[1.957, 2.442, 9.579], [0.482, 0.271, 0.618], [2.434, 8.061, 7.502], [4.616, 3.957, 4.889], [2.966, 5.937, 6.165], [0.742, 7.366, 9.822], [5.786, 1.719, 4.31], [2.017, 8.339, 4.234], [7.38, 6.925, 3.392], [6.212, 7.164, 9.415], [7.272, 3.345, 5.831], [10.332, 10.256, 3.366], [7.887, 1.28, 9.442], [10.587, 1.443, 9.124], [9.336, 9.935, 9.234], [4.396, 1.955, 1.936], [6.174, 5.914, 5.868], [9.148, 0.84, 7.053], [5.136, 3.447, 7.759], [9.099, 7.146, 10.204], [9.054, 2.471, 1.126], [8.87, 5.333, 4.914], [3.927, 4.472, 2.61], [4.262, 6.802, 4.086], [6.214, 0.075, 0.445], [4.811, 1.918, 9.574], [1.271, 5.985, 2.199], [4.919, 4.25, 10.589], [4.544, 9.166, 1.463], [8.743, 3.464, 8.553], [4.814, 7.529, 7.213], [6.335, 0.257, 6.788], [10.588, 3.734, 6.65], [9.824, 7.389, 3.725], [1.364, 0.546, 5.729], [8.72, 10.759, 1.418], [3.478, 1.847, 6.542], [7.471, 5.006, 0.138], [0.218, 6.385, 6.145], [7.272, 3.502, 3.124], [8.35, 9.431, 4.868], [3.756, 10.267, 7.93], [4.407, 6.495, 0.882], [2.824, 2.012, 4.04], [3.864, 10.505, 5.022], [8.196, 1.2, 4.431], [1.803, 4.445, 4.611], [9.099, 5.199, 2.201], [10.087, 8.383, 1.485], [10.616, 9.376, 6.343], [10.728, 1.962, 4.049], [0.932, 3.067, 2.021], [3.666, 5.985, 8.893], [1.879, 4.362, 7.902], [1.914, 8.848, 1.179], [2.606, 4.565, 0.292], [6.663, 9.894, 2.842], [7.092, 8.273, 0.943], [1.428, 9.982, 9.188], [3.146, 0.238, 0.078], [3.551, 8.573, 9.914], [6.954, 5.093, 8.024], [10.098, 5.547, 8.355], [8.186, 7.135, 7.068], [0.006, 4.815, 10.536], [5.694, 8.632, 4.99], [6.7, 2.559, 0.554]], "Si": [[3.429, 6.723, 7.48], [2.828, 0.98, 5.339], [3.241, 9.501, 0.584], [8.779, 6.052, 3.5], [9.197, 0.664, 8.636], [2.73, 9.263, 8.583], [10.372, 6.237, 9.764], [6.123, 9.51, 1.368], [4.029, 4.931, 1.036], [7.251, 2.529, 4.393]], "Zr": [[0.1, 3.45, 8.671], [6.534, 10.523, 4.895], [10.606, 9.081, 10.468], [8.684, 9.172, 2.794], [4.875, 1.131, 7.695], [10.136, 0.315, 5.38], [10.333, 1.24, 2.124], [0.938, 7.802, 2.657], [9.696, 7.807, 5.883], [8.783, 4.886, 6.876], [3.422, 3.74, 9.172], [6.895, 3.547, 9.427], [3.628, 8.503, 5.289]]}}, "structure_relaxed_by_dft": {"cubic_cell_side_angstrom": 10.738, "positions_angstrom": {"Al": [[6.468, 6.761, 7.489], [5.064, 1.534, 0.501], [7.424, 6.806, 10.609], [7.953, 3.88, 1.5], [5.972, 6.949, 4.408], [5.795, 4.215, 6.245], [4.473, 2.736, 3.477], [4.552, 7.018, 9.99], [3.466, 5.197, 4.359], [1.475, 0.831, 10.057], [1.34, 2.959, 3.729], [1.203, 4.906, 6.24], [1.059, 4.592, 1.191], [7.782, 1.152, 0.42]], "O": [[1.906, 2.46, 9.598], [0.448, 0.264, 0.625], [2.371, 7.99, 7.498], [4.622, 3.953, 4.914], [2.924, 5.905, 6.133], [0.754, 7.366, 9.788], [5.781, 1.719, 4.325], [2.004, 8.355, 4.275], [7.364, 6.925, 3.338], [6.187, 7.138, 9.343], [7.286, 3.327, 5.801], [10.314, 10.184, 3.345], [7.8, 1.292, 9.365], [10.509, 1.433, 9.094], [9.237, 9.896, 9.182], [4.396, 1.95, 1.96], [6.159, 5.915, 5.81], [9.089, 0.865, 6.99], [5.171, 3.377, 7.748], [9.065, 7.133, 10.145], [9.007, 2.457, 1.092], [8.799, 5.254, 4.835], [3.946, 4.456, 2.62], [4.232, 6.794, 4.078], [6.17, 0.074, 0.433], [4.69, 1.871, 9.549], [1.282, 5.98, 2.225], [4.913, 4.224, 10.538], [4.506, 9.127, 1.484], [8.723, 3.46, 8.51], [4.765, 7.495, 7.171], [6.353, 0.221, 6.793], [10.564, 3.687, 6.619], [9.788, 7.348, 3.717], [1.393, 0.483, 5.692], [8.664, 10.707, 1.402], [3.447, 1.837, 6.57], [7.442, 4.997, 0.096], [0.128, 6.291, 6.106], [7.206, 3.504, 3.078], [8.347, 9.398, 4.86], [3.734, 10.166, 7.832], [4.441, 6.471, 0.883], [2.836, 2.011, 4.046], [3.925, 10.495, 4.998], [8.192, 1.201, 4.335], [1.803, 4.419, 4.585], [9.067, 5.175, 2.144], [10.03, 8.326, 1.479], [10.588, 9.35, 6.394], [10.701, 1.95, 4.055], [0.926, 3.05, 2.013], [3.664, 5.941, 8.861], [1.886, 4.336, 7.868], [1.877, 8.814, 1.181], [2.608, 4.558, 0.312], [6.628, 9.848, 2.837], [7.054, 8.242, 0.922], [1.403, 9.968, 9.145], [3.109, 0.244, 0.102], [3.524, 8.542, 9.88], [6.906, 5.057, 7.914], [10.09, 5.527, 8.328], [8.158, 7.122, 7.036], [0.011, 4.813, 10.519], [5.698, 8.599, 4.981], [6.658, 2.554, 0.529]], "Si": [[3.384, 6.677, 7.455], [2.847, 0.974, 5.333], [3.207, 9.46, 0.595], [8.751, 6.02, 3.453], [9.124, 0.67, 8.572], [2.687, 9.215, 8.542], [10.349, 6.226, 9.732], [6.082, 9.471, 1.366], [4.042, 4.91, 1.043], [7.246, 2.534, 4.355]], "Zr": [[0.106, 3.442, 8.658], [6.518, 10.492, 4.892], [10.528, 9.062, 10.429], [8.635, 9.112, 2.773], [4.874, 1.096, 7.683], [10.115, 0.307, 5.355], [10.264, 1.237, 2.134], [0.939, 7.801, 2.693], [9.646, 7.815, 5.871], [8.81, 4.878, 6.809], [3.412, 3.699, 9.148], [6.881, 3.529, 9.348], [3.637, 8.495, 5.305]]}}, "run_times": ["melt and quench on the learned potential PET-MAD-S 1.6 (with VASP's single points, to correct its pressure), 6 runs (101 to 104 atoms): 5,518 to 9,767 s each on 4 vCPUs (AMD EPYC).", "r²SCAN+rVV10 relaxation in VASP, 6 runs (101 to 104 atoms): 254 to 1,478 s each on 16 vCPUs (AMD EPYC).", "r²SCAN response to a field in VASP, 4 runs (101 to 104 atoms): 679 to 2,104 s each on 16 vCPUs (AMD EPYC, Intel Xeon).", "r²SCAN+rVV10 force constants in VASP, 4 runs (101 to 104 atoms): 412 to 909 s each on 16 vCPUs (AMD EPYC).", "r²SCAN+rVV10 elastic constants in VASP, 6 runs (101 to 104 atoms): 850 to 2,425 s each on 16 vCPUs (AMD EPYC, Intel Xeon).", "HSE06 levels in VASP, 4 runs (101 to 104 atoms): 140 to 198 s each on 16 vCPUs (AMD EPYC, Intel Xeon).", "r²SCAN optical spectrum in VASP, 4 runs (101 to 104 atoms): 480 to 804 s each on 16 vCPUs (AMD EPYC, Intel Xeon)."]}